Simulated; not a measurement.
{"formula": "Na2WO4", "space_group": "Fd-3m", "property": "lattice thermal conductivity", "of": {"temperature_K": 300}, "method": {"name": "the phonons' Boltzmann equation with three-phonon, four-phonon and isotope scattering, and wave-like tunnelling between branches, on forces from r²SCAN", "program": "The DFT code, phono3py 4.13 and FourPhonon 1.3, with our own scripts for the force constants", "known_error": "In our test of r²SCAN near 300 K on 44 crystals that are bonded in three dimensions, it lay typically 13% above single crystals' measured values and 50% above polycrystals', and one in ten was off by a factor of 2."}, "notes": ["The conductivity is a mean over directions, for the perfect lattice as it is at 0 K, whether or not that survives to this temperature.", "The force constants were fitted to the forces in 44 randomly displaced supercells, with Born charges found by perturbation theory with r²SCAN.", "The strongest bonds set the cubic forces' share, which says little of a loosely held atom.", "The carriers' medians are weighted by the heat that each mode carries, and that of the free path needn't be the product of the other two. These medians follow whichever modes still carry the heat, so more scattering can raise them.", "Branches are counted from the lowest at each wavevector.", "The phonons' mesh has 729 wavevectors, and a listed mode's share of the heat is that of all its equivalent wavevectors together. The modes nearest Γ also stand for the longer waves that the mesh misses, so their shares, and those of the lowest frequencies, depend on the mesh.", "Tunnelling between branches is in the conductivity, and is left out of the shares of the heat and of the medians.", "The grains' walls are taken to scatter every phonon.", "Wavevectors q are in the reciprocal axes of the conventional cell.", "The values leave out spin–orbit coupling.", "The remaining notes are on the crystal's structure and ground state.", "In a wide-gap oxide of Ti, V, Nb, Ta, Mo or W, the gap in r²SCAN is typically 0 to 15% below the measured edge of absorption, by our tests."], "caution": "The crystal's structure or ground state is in some doubt; see the notes after the results.", "structure": {"origin_choice": 2, "cell": {"a": 9.089}, "sites": [["Na", "16c", 0, 0, 0], ["W", "8b", 0.375, 0.375, 0.375], ["O", "32e", 0.2617, 0.2617, 0.2617]], "relaxed_in": "r²SCAN", "starting_structure": "a measured one from the Crystallography Open Database"}, "values": {"conductivity_W_per_m_K": 2.4, "isotopically_pure_conductivity_W_per_m_K": 2.5, "conductivity_in_100_nm_grains_W_per_m_K": 2.0, "frequency_below_which_heat_is_carried_in_100_nm_grains_cm-1": {"50%": 62, "90%": 338}, "percent_of_heat_by_the_lowest_three_branches_in_100_nm_grains": 61, "lattice_thermal_diffusivity_mm2_per_s": 1.0, "isochoric_heat_capacity_MJ_per_m3_K": 2.41, "heat_carriers": {"median_free_path_nm": 12, "median_speed_km_per_s": 2.2, "median_lifetime_ps": 5.3, "percent_of_heat_capacity_that_carries_half_the_heat": 1.2}, "frequency_below_which_heat_is_carried_cm-1": {"50%": 56, "90%": 253}, "percent_of_heat_by_frequency_cm-1": {"0 to 100": 71, "100 to 200": 16, "200 to 300": 3, "300 to 400": 4, "400 to 500": 0, "500 to 600": 0, "600 to 700": 0, "700 to 800": 0, "800 to 900": 5}, "percent_of_heat_by_branch": {"1": 25, "2": 20, "3": 24, "4": 1, "5": 2, "6": 2, "7 to 42": 28}, "modes_that_carry_the_most_heat": [{"branch": 3, "at": "q = (1/9, 1/9, 1/9)", "equivalent_wavevectors": 8, "frequency_cm-1": 31, "speed_km_per_s": 4.2, "lifetime_ps": 26, "percent_of_heat": 9.8}, {"branch": 1, "at": "q = (1/9, 1/9, 1/9)", "equivalent_wavevectors": 8, "frequency_cm-1": 19, "speed_km_per_s": 2.6, "lifetime_ps": 27, "percent_of_heat": 3.7}, {"branch": 2, "at": "q = (1/9, 1/9, 1/9)", "equivalent_wavevectors": 8, "frequency_cm-1": 19, "speed_km_per_s": 2.6, "lifetime_ps": 27, "percent_of_heat": 3.7}, {"branch": 3, "at": "q = (2/9, 2/9, 0)", "equivalent_wavevectors": 12, "frequency_cm-1": 49, "speed_km_per_s": 3.8, "lifetime_ps": 8.4, "percent_of_heat": 3.0}, {"branch": 3, "at": "q = (1/3, 1/9, 1/9)", "equivalent_wavevectors": 24, "frequency_cm-1": 58, "speed_km_per_s": 3.7, "lifetime_ps": 4.5, "percent_of_heat": 2.8}, {"branch": 1, "at": "q = (2/9, 2/9, 0)", "equivalent_wavevectors": 12, "frequency_cm-1": 28, "speed_km_per_s": 2.5, "lifetime_ps": 19, "percent_of_heat": 2.7}, {"branch": 1, "at": "q = (1/3, 1/9, 1/9)", "equivalent_wavevectors": 24, "frequency_cm-1": 33, "speed_km_per_s": 2.3, "lifetime_ps": 12, "percent_of_heat": 2.7}, {"branch": 1, "at": "q = (4/9, 2/9, 0)", "equivalent_wavevectors": 24, "frequency_cm-1": 44, "speed_km_per_s": 2.3, "lifetime_ps": 13, "percent_of_heat": 2.6}], "heat_capacity_weighted_anharmonic_linewidth_percent_of_frequency": 3.1, "cubic_forces_at_classical_thermal_displacements_percent_of_harmonic": 15, "four_phonon_percent_of_heat_carrying_phonons_scattering": 11, "tunnelling_percent_of_conductivity": 13}, "ground_state": {"method": "r²SCAN", "program": "dft", "energy_above_hull_meV_per_atom": 0, "magnetic_order": "none"}, "notes_on_the_results": {"notes": ["The conductivity would be 17% higher without four-phonon scattering, and 1% lower in the relaxation-time approximation.", "Our own correction for the longest sound waves, which phono3py's mesh samples poorly, gives 11% of the conductivity.", "Tunnelling isn't calculated again for the mean values without four-phonon scattering, with one isotope of each element and in grains, but is held at 0.31 W/(m K).", "By the fitted force constants, the lowest optical mode at Γ is 95 cm⁻¹, with 82% of its kinetic energy on W and 18% on O; and the lowest mode of the waves that double the cell, at L, is 62 cm⁻¹, moving the atoms mostly across the wavevector, with 74% of its kinetic energy on W and 20% on O.", "A separate calculation of its harmonic spectrum, by frozen waves, found no imaginary mode at its own wavevectors.", "The remaining notes are on the crystal's structure and ground state.", "Learned potentials relaxed some other structures of this formula and put them higher, and DFT didn't calculate them, so one may still be lower."]}, "run_times": {"this_property": ["Drawing of randomly displaced supercells: 1 s on 4 vCPUs (AMD EPYC).", "r²SCAN single point, 16 runs: from 9 s (42 atoms, 4 k-points) to 21 s (42 atoms, 2×2×2 k-mesh) on 4 vCPUs (AMD EPYC), summing to 4.5 min.", "r²SCAN single point, 32 runs: from 9 s (42 atoms, 12 k-points) to 29 s (70 atoms, 12 k-points) on 16 vCPUs (AMD EPYC), summing to 6.7 min.", "r²SCAN DFPT permittivity and Born charges with their ground state (14 atoms, 4×4×4 k-mesh, further k-points of its own for the field's response): 15 s on 4 vCPUs (AMD EPYC).", "phono3py and FourPhonon, phonon Boltzmann transport with three-phonon scattering and randomly sampled four-phonon processes, after a fit of force constants to given forces (14 atoms, 729 three-phonon q-points): 77 s on 16 vCPUs (Intel Xeon).", "Together these used 2.4 vCPU-hours."]}}